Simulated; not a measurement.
{"formula": "AgMg2AlTe4", "space_group": "I-42m", "property": "Seebeck coefficient against doping and temperature", "of": {"carriers": "holes"}, "method": {"name": "Boltzmann equation at a constant relaxation time, on HSE06's bands with spin–orbit coupling, as our own script fitted them to its levels and r²SCAN's", "program": "The DFT code and BoltzTraP2 26.3.1"}, "notes": ["BoltzTraP2 interpolated the bands from 116 k-points that symmetry leaves distinct, and misses further points near the edges by about 3 meV.", "Each mass is that of one parabolic band with as many holes and the same conductivity or Seebeck coefficient.", "The values without an axis are for grains of all orientations side by side.", "While one sign of carrier conducts, the coefficient depends on how the relaxation time changes with energy, and not on its length. The second set of values has scattering in proportion to the density of states, which in doped crystals missed measurements by more, nearly always falling short, and sometimes had the wrong sign.", "Doping only moves the Fermi level in the static crystal's bands, which is crude at 10²¹ per cm³. Phonon drag and polarons are left out, and whether the crystal can be so doped or so heated isn't calculated.", "The remaining notes are on the crystal's structure and ground state.", "r²SCAN+rVV10 puts Cu's and Ag's filled d levels too high, so such a compound's gap is typically 0.6 to 1.1 eV too narrow, and can close.", "With spin–orbit coupling a gap in r²SCAN+rVV10 is usually too narrow, so it needn't be nearer the real one than the gap without."], "caution": "Some of these results are doubtful; see the notes after them.", "values": {"net_doping_per_cm3": [1e+18, 1e+19, 1e+20, 1e+21], "seebeck_coefficient_microvolt_per_K": {"300 K": [481, 293, 144, 49], "600 K": [614, 417, 233, 88], "900 K": [679, 481, 288, 118]}, "seebeck_coefficient_with_scattering_by_density_of_states_microvolt_per_K": {"300 K": [371, 187, 70, 12], "600 K": [506, 311, 141, 26], "900 K": [581, 384, 198, 48]}, "seebeck_coefficient_by_axis_microvolt_per_K": {"a": {"300 K": [498, 308, 148, 47], "600 K": [619, 422, 234, 85], "900 K": [679, 481, 287, 114]}, "c": {"300 K": [455, 269, 135, 52], "600 K": [604, 409, 230, 94], "900 K": [679, 482, 291, 125]}}, "conductivity_over_relaxation_time_1e18_per_ohm_m_s": {"300 K": [0.037, 0.36, 3.3, 26], "600 K": [0.031, 0.31, 3.0, 24], "900 K": [0.026, 0.26, 2.6, 20]}, "conductivity_over_relaxation_time_by_axis_1e18_per_ohm_m_s": {"a": {"300 K": [0.033, 0.33, 3.3, 26], "600 K": [0.031, 0.31, 3.0, 24], "900 K": [0.026, 0.26, 2.6, 20]}, "c": {"300 K": [0.044, 0.42, 3.3, 26], "600 K": [0.032, 0.32, 3.0, 24], "900 K": [0.027, 0.27, 2.6, 21]}}, "fermi_level_below_the_valence_band_top_eV": {"300 K": [-0.07, -0.01, 0.08, 0.26], "600 K": [-0.22, -0.1, 0.03, 0.24], "900 K": [-0.4, -0.22, -0.03, 0.2]}, "conductivity_mass_in_electron_masses": {"300 K": [0.76, 0.78, 0.85, 1.1], "600 K": [0.9, 0.9, 0.94, 1.2], "900 K": [1.1, 1.1, 1.1, 1.4]}, "seebeck_mass_in_electron_masses": {"300 K": [0.91, 0.96, 1.2, 1.6], "600 K": [1.3, 1.3, 1.4, 1.6], "900 K": [1.4, 1.4, 1.4, 1.5]}, "highest_power_factor_over_relaxation_time_1e10_W_per_m_K2_s": {"300 K": 7.5, "600 K": 21, "900 K": 31}, "doping_at_that_power_factor_per_cm3": {"300 K": 2e+20, "600 K": 4e+20, "900 K": 5e+20}, "seebeck_coefficient_at_that_power_factor_microvolt_per_K": {"300 K": 99, "600 K": 135, "900 K": 163}, "with_a_coefficient_of_at_least_100_microvolt_per_K": {"highest_power_factor_over_relaxation_time_1e10_W_per_m_K2_s": {"300 K": 7.5}, "doping_at_that_power_factor_per_cm3": {"300 K": 2e+20}, "seebeck_coefficient_at_that_power_factor_microvolt_per_K": {"300 K": 101}}, "gap_of_these_bands_eV": 2.47}, "structure": {"cell": {"a": 6.402, "c": 12.414}, "sites": [["Ag", "2a", 0, 0, 0], ["Mg", "4d", 0, 0.5, 0.25], ["Al", "2b", 0, 0, 0.5], ["Te", "8i", 0.2378, 0.2378, 0.3794]], "relaxed_in": "r²SCAN+rVV10", "starting_structure": "a calculated one from the Alexandria database"}, "ground_state": {"method": "r²SCAN+rVV10", "program": "dft", "energy_above_hull_meV_per_atom": 6, "magnetic_order": "none"}, "notes_on_the_results": {"notes": ["The bands are r²SCAN's, corrected by a fit to HSE06's own levels at 37 k-points. Near the edges the fit misses a point that is left out of it by about 3 meV, on average.", "The bands have a gap of 2.47 eV, against a gap of 2.17 eV in r²SCAN with spin–orbit coupling.", "Within 0.3 eV of their top, the valence bands have maxima at Γ (one valley) and at Γ (one valley, 0.08 eV lower).", "The highest power factor is sought among the dopings of 10¹⁷ to 10²¹ per cm³ that give the coefficient the carriers' own sign, and leave the Fermi level within 0.5 eV of the gap. At 300 K its coefficient is under 100 μV/K in size, so the carriers' own conduction of heat would leave a poor thermoelectric."], "on_the_method": {"known_error": "In our only tests with gaps over 1 eV in r²SCAN, on three oxides and TiCoSb, whose gaps reach 2.2 eV, it fell short of all 14 measured coefficients, typically by a third."}}, "run_times": {"this_property": ["r²SCAN single point, 2 runs (8 atoms): 10 s (36 k-points) and 26 s (147 k-points) on 4 vCPUs.", "r²SCAN single point with band energies, 2 runs (8 atoms, 36 k-points): 8 s (bands at 3 k-points) and 17 s (bands at 39 k-points) on 4 vCPUs (Intel Xeon 6975P-C).", "r²SCAN+SOC single point with band energies, 3 runs (8 atoms, 36 k-points): from 14 s (bands at 20 k-points) to 38 s (bands at 84 k-points) on 16 vCPUs (AMD EPYC), summing to 78 s.", "r²SCAN+SOC single point with band energies, 3 runs (8 atoms, 36 k-points): from 24 s (bands at 5 k-points) to 34 s (bands at 10 k-points) on 4 vCPUs (AMD EPYC), summing to 86 s.", "Gaussian-process model of a hybrid's correction to the bands, 3 runs: 1 to 2 s each on 4 vCPUs (AMD EPYC), summing to 4 s.", "HSE06+SOC single point with band energies, 2 runs (8 atoms, 16 k-points, light settings): 4.3 min (bands at 18 k-points) and 5.2 min (bands at 14 k-points) on 16 vCPUs (AMD EPYC).", "BoltzTraP2, band interpolation and Boltzmann transport (8 atoms, 16 bands, 116 irreducible k-points): 7 s on 4 vCPUs (AMD EPYC).", "BoltzTraP2, band interpolation and search for valleys (8 atoms, 16 bands, 116 irreducible k-points): 7 s on 4 vCPUs (AMD EPYC).", "Together these used 3.1 vCPU-hours."]}}